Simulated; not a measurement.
{"formula": "La2ReO5", "space_group": "I4/m", "property": "band gap under pressure", "method": {"name": "r²SCAN, from cells of slightly less and more volume with the shape and atoms relaxed, at 0 K", "program": "dft", "known_error": "In our tests of r²SCAN on nine mostly stiff crystals without moments, the gap's dE/d ln V was on average 1.0 eV from the measured one and its dE/dP 7 meV per GPa, though a soft crystal's error per GPa can be many times that."}, "notes": ["The slopes leave out spin–orbit coupling, which can change them.", "The remaining notes are on the crystal's structure and ground state.", "The gap in r²SCAN is typically 20 to 30% too narrow, by our tests.", "With spin–orbit coupling a gap in r²SCAN is usually too narrow, so it needn't be nearer the real one than the gap without."], "caution": "Some of these results are doubtful; see the notes after them.", "values": {"gap_slope_with_pressure_meV_per_GPa": -2.1, "gap_slope_with_log_volume_eV": 0.3, "least_direct_gap_slope_with_log_volume_eV": 0.22, "hydrostatic_bulk_modulus_GPa": 145}, "structure": {"cell": {"a": 8.943, "c": 6.032}, "sites": [["La", "8h", 0.106, 0.3181, 0], ["Re", "4e", 0, 0, 0.314], ["O", "4d", 0, 0.5, 0.25], ["O", "16i", 0.0947, 0.8134, 0.242]], "relaxed_in": "r²SCAN", "starting_structure": "a calculated one from the Materials Project"}, "ground_state": {"method": "r²SCAN", "program": "dft", "energy_above_hull_meV_per_atom": 0, "band_gap_eV": 1.3, "band_gap_with_spin_orbit_eV": 1.16, "magnetic_order": "none"}, "notes_on_the_results": {"notes": ["With 2% less and more volume (steps of 0.02 in ln V), and the shape and atoms relaxed, the pressure changes by +3.02 and −2.76 GPa, which is a bulk modulus of 145 GPa. Each 1% of volume changes a by 0.33% and c by 0.34%.", "The r²SCAN gap changes by −8 meV when squeezed and by +4 meV when stretched, so dE/d ln V is 0.30 eV and dE/dP is −2.1 meV per GPa. The two sides differ, so that slope is rough.", "The least direct gap changes by −6 meV when squeezed and by +3 meV when stretched, so its dE/d ln V is 0.22 eV and its dE/dP is −1.5 meV per GPa. The two sides differ, so that slope is rough.", "A slope of under 1 eV in the volume is within the method's error, so even its sign is unsure."]}, "run_times": {"this_property": ["r²SCAN relaxation in a fixed cell, 5 runs (16 atoms, 192 k-points): from 8 s (1 step) to 23 s (6 steps) on 16 vCPUs (AMD EPYC), summing to 71 s.", "r²SCAN single point with band energies, 3 runs (16 atoms, 45 k-points, bands at 31 k-points): 13 to 15 s each on 4 vCPUs (AMD EPYC), summing to 42 s.", "Together these used 22 vCPU-minutes."]}}